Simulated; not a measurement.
{"formula": "Y3Al5O12", "space_group": "Ia-3d", "property": "point defect", "of": {"defect": "Mg on Al's site", "site": ["Al", "16a", 0, 0, 0]}, "method": {"name": "HSE06 supercell at one k-point, with the atoms relaxed from where r²SCAN left them after a search in PBEsol, and corrected for its size, with r²SCAN's changes of energy in a larger supercell of 160 atoms", "program": "VASP 6.6.1, with our DFT code for the band gap and the permittivities, and pydefect 0.10.1 for the correction", "known_error": "Only two deep acceptors' levels were checked, which were 0.06 and 0.13 eV deeper than measured; it binds localised holes less deeply than our study in r²SCAN, by up to 2 eV in the widest gaps; those tests had no larger supercell and no relaxation in the hybrid."}, "notes": ["This Mg has no valence electron left to give once the defect's charge is −1, so at +1 the further holes are on the host's atoms, some of which may have formed a new bond. Only the nearest neighbours are listed, so longer bonds may be left out. An element's sites are numbered in the order in which the structure lists them.", "The remaining notes are on the crystal's structure and ground state.", "The gap in r²SCAN is typically 20 to 30% too narrow, by our tests."], "caution": "Some of these results are doubtful; see the notes after them.", "values": {"host_band_gap_eV": 6.31, "stable_charges": null, "transition_levels": [{"charges": "+1/-1", "above_valence_band_eV": null, "below_conduction_band_eV": null}]}, "structure": {"cell": {"a": 12.01}, "sites": [["Y", "24c", 0.125, 0, 0.25], ["Al", "16a", 0, 0, 0], ["Al", "24d", 0.375, 0, 0.25], ["O", "96h", 0.0307, 0.0504, 0.6489]], "relaxed_in": "r²SCAN", "starting_structure": "a measured one from the Crystallography Open Database"}, "ground_state": {"method": "r²SCAN", "program": "our DFT code", "energy_above_hull_meV_per_atom": 0, "magnetic_order": "none"}, "notes_on_the_results": {"notes": ["Charges from +1 to −1 were calculated, in a supercell of 80 atoms whose images lie 10.4 Å apart. There, at one mean-value k-point, away from Γ, VASP relaxed 33 defect structures with PBEsol, and then, with r²SCAN, the best at each charge that the defect held. A relaxation stops, often at its first step in the second functional, once it is predicted to gain under 4 meV more in the first or 8 meV in the second, and that gain is counted. One that runs out of steps may have up to 50 meV left. The size correction (after Kumagai and Oba) uses a static permittivity of 11.1. Each of two sites of Al had its own search through the charges. The numbers here are for the site Al1, on which the defect costs least in r²SCAN, to within 0.05 eV, at a charge of 0.", "VASP then relaxed the perfect cell and four of the defect's structures in HSE06, on the same lattice. The perfect cell's atoms moved by up to 0.01 Å, which gained 0.02 eV, and the defect's structures were given the same moves beforehand. The valence-band top is the perfect cell's highest level, moved by r²SCAN's step from its k-point to the true top. The gap of 6.31 eV is HSE06's by our DFT code on r²SCAN's structure, plus the 0.05 eV by which relaxing widened it at the cell's k-point.", "With r²SCAN, VASP also relaxed the states that are stable or nearly so in a larger supercell, of 160 atoms whose images lie 12.0 Å apart, and corrected them likewise. That changed their energies by −0.02 eV at +1, −0.01 eV at 0 and −0.03 eV at −1. HSE06 wasn't run in that cell, and its energies at those charges are given the same changes.", "As the Fermi level rises through the gap, the defect's charge seems to go from +1 to −1. (+1/−1) isn't settled: at a charge of 0, the study in r²SCAN, with self-interaction taken out, traps its hole, and the hybrid binds it less than that study does, and by under 0.6 eV if at all, starting from a structure from that study. Whatever that state's energy, the charges +1 and −1 cross 0.77 eV above the valence-band top and 5.54 eV below the conduction-band bottom, so the acceptor level is at least that deep. The charge of +1 may not be stable at all, since the state at a charge of 0 may lie lower.", "Counting from the valence-band top, the study from r²SCAN's energies, in HSE06's gap of 6.26 eV on r²SCAN's structure, has (+1/0) unsettled at 0.22 eV; (0/−1) at 1.17 eV. That study's energy at a charge of 0 isn't plain r²SCAN's, whose self-interaction tends to spread a carrier. The trapped hole's energy is taken from its orbital, as calculated in the same structure without that carrier.", "At a charge of −1, it has 6 O at 2.05 Å, where Al had 6 O at 1.93 Å. At a charge of +1, it has 6 O at 1.93 to 2.13 Å, where Al had 6 O at 1.93 Å, and lies 0.3 Å off the site, and one O atom has moved 1.0 Å off its site.", "The defect's own relaxation in HSE06 gained 0.03 eV at +1 and 0.00 eV at −1. With self-interaction taken out, the study in r²SCAN traps a hole 1.17 eV from the valence-band top, at a charge of 0. Methods can differ by half an eV or more on such a carrier, even on one structure.", "The levels on the other site are only for information, and are from r²SCAN's energies in the first supercell, counted from HSE06's valence-band top. On Al2 it costs 0.40 eV more in mid-gap, and has (+2/0) unsettled at 0.48 eV; (0/−1) at 1.36 eV.", "These further numbers aren't settled. A state at a charge of 0 isn't counted, since a carrier is bound less than in r²SCAN with its self-interaction taken out. If it is counted, then by HSE06's own states, at +1, 0 and −1, the metastable (0/−1) lies 0.58 eV above the valence-band top.", "HSE06 often makes so wide a gap too narrow, by a few tenths of an eV or, in the widest, by over 2 eV, so levels may lie further from one edge or both than is given, and one just inside the true gap may be missed."]}, "run_times": {"this_property": ["Our DFT code, r²SCAN single point (80 atoms, 3×3×3 k-mesh): 9 s on 16 vCPUs (AMD EPYC).", "Our DFT code, HSE06 single point with band energies (80 atoms, 2×2×2 k-mesh, bands at 1 k-point): 2.5 min on 32 vCPUs (AMD EPYC).", "Our DFT code, r²SCAN single point with band energies (80 atoms, 3×3×3 k-mesh, bands at 4 k-points): 14 s on 16 vCPUs (AMD EPYC).", "Our DFT code, r²SCAN DFPT Γ-point phonons, permittivity and Born charges with their ground state (80 atoms, 3×3×3 k-mesh, further k-points of its own for the field's response): 4.8 min on 16 vCPUs (AMD EPYC).", "pydefect, finite-size charge corrections, 47 runs: 2 to 6 s each on 4 vCPUs, summing to 1.7 min.", "Its runs, timed or not, include those on the perfect crystal, and the semilocal search for the defect's structures."]}}